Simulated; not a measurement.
{"step": "SiH2I2* → SiH2I* + I*", "covered_by": "CO*, 9 in the cell, or 7.8 a nm²", "face": "NiSi₂(111)", "about": "Part of a network of reactions for the thermal atomic layer deposition of NiSi2 on itself. The slab was cut from the crystal at rev-vdW-DF2's lattice (a = 5.437 Å), and is 10.9 Å thick, with its lowest 50% of atoms held and Si outermost. In rev-vdW-DF2 it had the lowest surface energy of 18 endings of 9 low-index faces that aren't polar, each in its smallest cell, at chemical potentials midway between those of the film's equilibria with its two neighbouring solids. In rev-vdW-DF2's tests of this slab with Cl, CO and an adatom, a finer k-mesh than the energies' moved an energy of adsorption by up to 0.02 eV (2.5%), a wider cell (where the site was the same) by 0.009 eV (1.1%), and more held layers by 0.01 eV (1.2%), where the percentages are of those energies' mean size.", "method": "Plane-wave PAW DFT in our DFT code. rev-vdW-DF2 made the structures and vibrations, from starts that learned potentials proposed, and r²SCAN+rVV10, optB88-vdW and RPBE are single points on those structures. optB88-vdW is close kin to rev-vdW-DF2, so their agreement shows little. RPBE has no dispersion, so it binds large fragments too weakly, to the slab and to each other. A star marks what is adsorbed. Energies are electronic, with no zero-point energy unless they say so. PET-MAD ran with D3 dispersion. The slab is Ni36Si72, with its lowest 54 atoms held, in a cell of 1.15 nm² by 30 Å, with a dipole correction. Its k-mesh is 2×2 shifted for structures and 3×3 shifted for energies, which are extrapolated from a Gaussian smearing of 0.2 eV. Each energy had a search for lower electronic states. rev-vdW-DF2's also tested for a magnet, and the other methods have spin only where it found one. In a bond or a structure the slab's atoms are marked (s) and the layer's (l), and z is from the slab's highest atom under the layer alone. Atoms count as bonded within 1.22 times the sum of their covalent radii plus 0.1 Å, and hollows of different stacking aren't told apart. Wavenumbers are with the slab held still, so by the reduced mass the stretch of a bond to one of its atoms is too low, by up to about half where that atom is much the lighter. The layer is held still too, so the stretch of a heavy atom's bond to one of its light atoms can be several times too low. The layer's copies are spectators, and whatever the equation names is added to them. Every structure has that same count, which stay whole on the slab but are arranged anew, and its energy is taken against the layer alone, as its own search arranged it, which needn't be the lowest way. What is added can squeeze the spectators into the rest of a small cell, which can cost more than on a wide face at this coverage. Only a metal atom that is added, bare or in a complex, may bond to spectators, and not if one of its ligands is their like. Any other bond to one counts as another species, and so as another step. Whether such a layer would form, or last at a process's temperature, isn't tested here. Each reactant and product is at its lowest found, in a cell of its own with the whole layer. But SiH2I2* was sought by landing the free molecule, so a lower form may lie behind a barrier. A path may pass through such a form, and the values still count from the given one.", "the_layer_alone_in_rev-vdW-DF2": {"copies_by_their_bonds": {"C to 1 Si": 5, "C to 1 Ni and 1 Si": 4}}, "search": "The learned potential PET-MAD began 36 scans and 80 guesses with the bonds half made, tried tops in 144 further arrangements of the spectators, and refined the lowest.", "known_errors": ["Against 15 barriers of small molecules on Ru, Rh, Ir and NiAl, derived from measurements (three are those of functionals that match molecular beams, one of them RPBE), the mean absolute error was 0.41 eV (46% of the mean size) in rev-vdW-DF2, 0.50 (55%) in r²SCAN+rVV10, 0.35 (39%) in optB88-vdW and 0.16 (18%) in RPBE. On average rev-vdW-DF2 put the 7 from the gas 0.56 eV (77%) too low, the 5 splittings on the surface 0.29 eV (31%) too low and the 3 recombinations 0.28 eV (22%) too high. In rev-vdW-DF2, 29 differences between them of over 0.2 eV (0.87 on average) were 58% off, and 86% had the right sign. So rev-vdW-DF2 missed our pass mark (0.2 eV and 25%, with differences under 50% off and 85% right in sign). RPBE met it. Trends between faces are barely tested. No measured case had a halogen, a precursor or a large ligand, or was on Mo or a silicide.", "That check is of clean faces. Among spectators only two values were checked, water's binding among O on Ru and CO's barrier to burning among O on Rh (with 0.44 of a layer, against the measured 0.5), and the mean absolute error was 0.18 eV (20% of the mean size) in rev-vdW-DF2, 0.33 (37%) in r²SCAN+rVV10, 0.18 (21%) in optB88-vdW and 0.27 (30%) in RPBE. These are too few for a pass.", "A lower arrangement may exist. A fragment that is no step's reactant has seldom had such a start.", "Of 161 random states and tops on covered faces, a search twice as long from another seed found one lower by over 0.1 eV for 29 (18%), by 1.12 eV at most, and only a higher one for 25. It found one for 1 of the 2 that had none.", "In 14 random cases with no spin in the narrower cells, VASP's r²SCAN+rVV10 gave the saddles' heights over their two ends within 0.008 eV of this program's on average (1.0% of their mean size), and 0.04 eV at worst."], "outcome": "Its barrier is unknown, which doesn't show that the step is slow. At the top that was found, a spectator had reacted or been pushed off, or an atom of the slab had left its site. That may mean that the layer leaves it no room or reacts with it, or only that the search failed.", "reaction_energy_eV": {"covered": {"r²SCAN+rVV10": -1.19, "optB88-vdW": -1.15, "RPBE": -0.47, "signs": "agree"}, "clean": {"rev-vdW-DF2": -1.08, "r²SCAN+rVV10": -1.23, "optB88-vdW": -1.07, "RPBE": -0.99}}, "doubts": ["Some of these results are doubtful; see the notes after them."], "notes_on_the_results": {"doubts": ["SiH2I2*, with the layer, moves an atom of the slab by about 1.12 Å, so it doesn't simply lie on the face as that was cut.", "In rev-vdW-DF2 2 of 5 starts of I* didn't stay as they were. The lowest of those bonded to a spectator, or changed or pushed off one, 0.60 eV below the given state, which may be short-lived.", "The layer itself may not last. In rev-vdW-DF2 a structure of it in which two copies came within bonding distance lay 0.56 eV lower, and was set aside."]}, "run_times": ["a search for a fragment's layers with the learned potential PET-MAD (144 atoms): 4,482 s on 16 vCPUs (AMD EPYC).", "anneals by molecular dynamics, and relaxations with a learned potential, and not DFT (126 atoms): 130 s on one shared H100.", "relaxations with a learned potential, and not DFT (126 atoms): 2 s on one shared H100.", "rev-vdW-DF2 relaxation of a slab in our DFT code, 4 runs (126 atoms): 281 to 413 s each on 16 vCPUs (AMD EPYC).", "rev-vdW-DF2 single point on a slab in our DFT code, with a search for lower electronic states, 4 runs (126 to 131 atoms): 54 to 651 s each on 16 vCPUs (AMD EPYC, Intel Xeon).", "a search for a fragment's poses with the learned potential PET-MAD (113 atoms): 579 s on 16 vCPUs (AMD EPYC).", "a search for a step's saddles with the learned potential PET-MAD, 2 runs (113 to 131 atoms): 2,275 to 6,371 s each on 16 vCPUs (AMD EPYC, Intel Xeon).", "a search for a fragment's poses among spectators with the learned potential PET-MAD (131 atoms): 1,263 s on 16 vCPUs (Intel Xeon).", "rev-vdW-DF2 search for a saddle and its ends in our DFT code, with the learned potential PET-MAD choosing the steps (131 atoms): 2,580 s on 16 vCPUs (Intel Xeon).", "r²SCAN+rVV10 single point on a slab in our DFT code, with a search for lower electronic states, 2 runs (126 to 131 atoms): 183 to 383 s each on 16 vCPUs (AMD EPYC, Intel Xeon).", "optB88-vdW single point on a slab in our DFT code, with a search for lower electronic states, 2 runs (126 to 131 atoms): 57 to 225 s each on 16 vCPUs (AMD EPYC, Intel Xeon).", "RPBE single point on a slab in our DFT code, with a search for lower electronic states, 2 runs (126 to 131 atoms): 95 to 159 s each on 16 vCPUs (AMD EPYC, Intel Xeon).", "rev-vdW-DF2 force constants of an adsorbate by finite differences in our DFT code (131 atoms): 1,851 s on 16 vCPUs (Intel Xeon)."]}